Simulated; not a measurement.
{"formula": "Y2O3", "space_group": "Ia-3", "property": "sound speeds, the Debye temperature, and rough estimates of the thermal conductivity", "method": {"name": "Christoffel's equation for sound, starting from the crystal as relaxed in vdW-DF-cx", "program": "VASP 6.6.1", "run_in": "vdW-DF-cx", "by_quantity": ["Debye temperature, longitudinal speed of sound, transverse speed of sound: vdW-DF-cx, from the elastic constants"], "in_general": "The elastic constants, from strained cells in the ground state's own method, give the speeds and the Debye temperature. Cahill's model gives the conductivity of a glass, and Slack's formula a rough one for the crystal, with no scattering calculated and the anharmonicity guessed from Poisson's ratio. In our test on 51 measured crystals, with r²SCAN's elastic constants, Slack's was typically off by a factor of 2.6, either way. The ground state's own program gives the stresses. Our own scripts fit the elastic constants to them, and apply the published formulas."}, "values": {"longitudinal_sound_speed_of_a_polycrystal_in_km/s": 6.83, "shear_sound_speed_of_a_polycrystal_in_km/s": 3.63, "Debye_mean_of_the_sound_speeds_in_km/s": 4.04, "highest_sound_speed_in_any_direction_in_km/s": 7.05, "lowest_sound_speed_in_any_direction_in_km/s": 3.22, "acoustic_impedance_of_a_polycrystal_in_MRayl": 34.7, "Debye_temperature_from_the_elastic_constants_in_K": 491, "least_lattice_thermal_conductivity_at_300_K_by_Cahill's_model_in_W/(m_K)": 1.09, "lattice_thermal_conductivity_at_300_K_by_Slack's_formula_in_W/(m_K)": 3.6}, "structure": {"cell": {"a": 10.572}, "sites": [["Y", "8a", 0, 0, 0], ["Y", "24d", 0.2841, 0, 0.25], ["O", "48e", 0.0978, 0.1408, 0.6302]], "relaxed_in": "vdW-DF-cx", "starting_structure": "a measured one from the Crystallography Open Database"}, "notes_on_the_results": {"notes": ["Sound, from the elastic constants by VASP's vdW-DF-cx: in a polycrystal 6.83 km/s lengthwise and 3.63 in shear, from a bulk modulus of 148 GPa, a shear modulus of 66.9 GPa and a density of 5.08 g/cm³. Its acoustic impedance is 34.7 MRayl.", "The three waves' speeds in km/s are 6.56, 3.93 and 3.93 along a. Over all directions they range from 3.22 to 7.05.", "Debye temperature: 491 K, from a mean speed of 4.04 km/s, which is over the single crystal's directions and weights the slowest waves most.", "Cahill's model gives 1.09 W/(m K) at 300 K for the conductivity that its lattice would have as a glass, which is roughly the least that it could have.", "Slack's formula gives 3.6 W/(m K) at 300 K, for 40 atoms in the primitive cell and a Grüneisen parameter of 1.80, which is only guessed from Poisson's ratio, 0.30. No scattering of phonons was calculated."]}, "run_times": {"this_calculation": ["The learned potential PET-OMat, finite-difference Hessian to precondition DFT's relaxation, 3 runs (40 atoms): 10 to 13 s each on 4 vCPUs (Intel Xeon), summing to 35 s.", "VASP, vdW-DF-cx relaxation in a fixed cell for the elastic constants, 3 runs (40 atoms, 32 k-points): from 8.7 min (3 steps) to 3.5 h (14 steps) on 32 vCPUs, summing to 4.8 h.", "Together these used 153 vCPU-hours."]}}